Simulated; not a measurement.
{"series": "CH2CHCH2* → CH2CHCH* + H* on IrAl(110)", "what_changes": "the layer that covers the face", "about": "These values are gathered from the members' own records, and the series may have further members that aren't given here. A pair of members is compared in the methods that have both. The methods disagree on it if two put it in opposite orders, each by more than any stated margin, and it's otherwise too close to tell if one is within that margin. Signs are counted likewise. A percentage is null where the mean size is within the margin. Agreement between methods doesn't show that they're right.", "quantities": [{"quantity": "the top above the reactants, in eV", "methods_and_checks": ["Plane-wave PAW DFT. rev-vdW-DF2 made the structures and vibrations, from starts that learned potentials proposed, and r²SCAN+rVV10, optB88-vdW and RPBE are single points on those structures. optB88-vdW is close kin to rev-vdW-DF2, so their agreement shows little. RPBE has no dispersion, so it binds large fragments too weakly, to the slab and to each other. A star marks what is adsorbed. Energies are electronic, with no zero-point energy unless they say so. PET-MAD ran with D3 dispersion. A covered cell keeps its whole layer, and no barrier to getting through that is counted. Against 15 barriers of small molecules on Ru, Rh, Ir and NiAl, derived from measurements (three are those of functionals that match molecular beams, one of them RPBE), the mean absolute error was 0.41 eV (46% of the mean size) in rev-vdW-DF2, 0.50 (55%) in r²SCAN+rVV10, 0.35 (39%) in optB88-vdW and 0.16 (18%) in RPBE. On average rev-vdW-DF2 put the 7 from the gas 0.56 eV (77%) too low, the 5 splittings on the surface 0.29 eV (31%) too low and the 3 recombinations 0.28 eV (22%) too high. In rev-vdW-DF2, 29 differences between them of over 0.2 eV (0.87 on average) were 58% off, and 86% had the right sign. So rev-vdW-DF2 missed our pass mark (0.2 eV and 25%, with differences under 50% off and 85% right in sign). RPBE met it. Trends between faces are barely tested. No measured case had a halogen, a precursor or a large ligand, or was on Mo or a silicide. That check is of clean faces. Among spectators only two values were checked, water's binding among O on Ru and CO's barrier to burning among O on Rh (with 0.44 of a layer, against the measured 0.5), and the mean absolute error was 0.18 eV (20% of the mean size) in rev-vdW-DF2, 0.33 (37%) in r²SCAN+rVV10, 0.18 (21%) in optB88-vdW and 0.27 (30%) in RPBE. These are too few for a pass."], "members": [{"member": "none", "rev-vdW-DF2": 0.9, "r²SCAN+rVV10": 0.88, "optB88-vdW": 0.94, "RPBE": 0.93}, {"member": "Al*, 4 in the cell, or 3.9 a nm²", "note": "Its own record lists doubts.", "rev-vdW-DF2": 1.08, "r²SCAN+rVV10": 1.14, "optB88-vdW": 1.12, "RPBE": 1.21}], "agreement": {"margin": 0.05, "all methods but RPBE": {"on_each_member's_sign": {"agree": 2, "disagree": 0}, "on_each_pair's_order": {"agree": 1, "disagree": 0}}, "all methods": {"on_each_member's_sign": {"agree": 2, "disagree": 0}, "on_each_pair's_order": {"agree": 1, "disagree": 0}}, "r²SCAN+rVV10 against rev-vdW-DF2": {"on_each_member's_sign": {"agree": 2, "disagree": 0}, "on_each_pair's_order": {"agree": 1, "disagree": 0}, "mean_difference": 0.02, "mean_absolute_difference_as_percent_of_the_mean_size": 4.0, "mean_absolute_difference_in_changes_between_members_as_percent_of_their_mean_size": 44.4}, "optB88-vdW against rev-vdW-DF2": {"on_each_member's_sign": {"agree": 2, "disagree": 0}, "on_each_pair's_order": {"agree": 1, "disagree": 0}, "mean_difference": 0.04, "mean_absolute_difference_as_percent_of_the_mean_size": 4.0, "mean_absolute_difference_in_changes_between_members_as_percent_of_their_mean_size": 0.0}, "RPBE against rev-vdW-DF2": {"on_each_member's_sign": {"agree": 2, "disagree": 0}, "on_each_pair's_order": {"agree": 1, "disagree": 0}, "mean_difference": 0.08, "mean_absolute_difference_as_percent_of_the_mean_size": 8.1, "mean_absolute_difference_in_changes_between_members_as_percent_of_their_mean_size": 55.6}}}]}